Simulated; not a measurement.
{"formula": "GdOBr", "space_group": "P4/nmm", "property": "electronic permittivity and Born charges", "method": {"name": "HSE06 perturbation theory, with the ions held, on the structure from r²SCAN+rVV10, in its magnetic order", "program": "dft", "known_error": "In our tests of HSE06 on 15 magnetic insulators, beside four in which it gave no value or didn't finish, the electronic permittivity was typically 6% from the measured one, and no crystal's mean error was much over 10%, except in two compounds of Eu, whose values were 20 and 51% too high, but no tested crystal was made of layers or chains."}, "notes": ["The indices and the reflectance, at normal incidence, hold well below the gap and above the vibrations, and the polarisability is by Clausius and Mossotti's relation. A single permittivity is a mean over directions, and the single index and the reflectance follow from the mean electronic permittivity. The principal indices are listed lowest first, and the birefringence is their spread.", "Tensors have x along a and y in the plane of a and b, and a Born tensor is that of the atom at its site's listed position, with a row for each direction of the field.", "The structure's stability wasn't tested in HSE06.", "The remaining notes are on the crystal's structure and ground state.", "The gap in r²SCAN+rVV10 is typically 20 to 30% too narrow, by our tests.", "r²SCAN+rVV10 can choose the wrong magnetic order, or give one to a crystal that really has none."], "structure": {"origin_choice": 2, "cell": {"a": 3.883, "c": 8.094}, "sites": [["Gd", "2c", 0.25, 0.25, 0.1434], ["O", "2a", 0.75, 0.25, 0], ["Br", "2c", 0.25, 0.25, 0.6596]], "relaxed_in": "r²SCAN+rVV10", "starting_structure": "a calculated one from the Materials Project"}, "values": {"electronic_permittivity": 4.03, "refractive_index": 2.01, "principal_refractive_indices": [1.925, 2.046, 2.046], "birefringence": 0.121, "reflectance_below_the_gap": 0.112, "electronic_polarisability_Å3_per_formula_unit": 7.32, "electronic_permittivity_tensor": [[4.19, 0, 0], [0, 4.19, 0], [0, 0, 3.71]], "born_charges_e": [{"site": "Gd", "mean": 3.91, "tensor": [[4.31, 0, 0], [0, 4.31, 0], [0, 0, 3.11]]}, {"site": "O", "mean": -2.62, "tensor": [[-2.87, 0, 0], [0, -2.87, 0], [0, 0, -2.11]]}, {"site": "Br", "mean": -1.29, "tensor": [[-1.44, 0, 0], [0, -1.44, 0], [0, 0, -1.0]]}]}, "ground_state": {"method": "r²SCAN+rVV10", "program": "dft", "energy_above_hull_meV_per_atom": 0, "magnetic_order": "antiferromagnetic"}, "run_times": {"this_property": ["HSE06 single point (6 atoms, 18 k-points, spin-polarised): 10 s on 16 vCPUs (AMD EPYC).", "HSE06 DFPT permittivity and Born charges with their ground state (6 atoms, 18 k-points, further k-points of its own for the field's response, spin-polarised): 69 s on 16 vCPUs (AMD EPYC).", "Together these used 21 vCPU-minutes."]}}